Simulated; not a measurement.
{"reaction": "HfCl4(SMe2) → HfCl4 + Me2S", "what": "Loss of SMe2 from tetrachloro(dimethyl sulfide)hafnium as a neutral molecule, in the gas", "ligands": {"SMe2": "dimethyl sulfide"}, "about": "Each species is calculated as one uncharged molecule in vacuum, in its lowest form found, whatever its form in a real solid, liquid or vapour. Molecules are chosen to fill series, and some have never been made.", "series": ["Loss of SMe2 from MCl4(SMe2) as a neutral molecule, in the gas", "Loss of L from HfCl4L as a neutral molecule, in the gas", "Loss of SMe2 from Hf(SMe2)Z4 as a neutral molecule, in the gas"], "method": {"program": "The DFT code, in Gaussian basis sets, with all electrons and scalar relativity (X2C).", "structures": "Shapes, conformers and spins were searched with the learned potential OrbMol-v2. The lowest few of each spin were then relaxed in PBE0-D3(BJ), which also gave the harmonic vibrations. That used x2c-TZVPPall on C and H, and the energies' basis on other atoms.", "energies": "Single points on those structures, each with a search for lower electronic states, in x2c-TZVPPall (quadruple zeta from K on) with added diffuse functions, and with no counterpoise correction. Open shells are unrestricted, and so is a singlet where that lowers it. Each species has the spin that is lowest in ωB97M-V, which is the main method. ωB97M(2) is a double hybrid.", "CCSD(T)": "On restricted Hartree–Fock orbitals, in x2c-TZVPPall, plus MP2's change on going to x2c-QZVPPall with added diffuse functions. Hf to Hg instead have cc-pwCVTZ-PP and cc-pwCVQZ-PP, with core potentials. The valence is correlated, with any shells just under it, and the rest is frozen. It isn't extrapolated to a complete basis.", "thermal_terms": "An ideal gas at 1 bar, of rigid rotors with PBE0-D3(BJ)'s unscaled harmonic vibrations. The entropy of modes under about 100 cm⁻¹ is damped by Grimme's formula. Only one conformer counts, so entropies and free energies of floppy molecules are rough. All the methods share these terms, and the spin–orbit shift.", "charges_and_bond_orders": "Intrinsic charges and spin populations come from the DFT code's own form of intrinsic atomic orbitals, and bond orders are Wiberg–Mayer indices in similar orbitals.", "spin_orbit_coupling": "Its shift is that of self-consistent two-component PBE0, in a triple-zeta basis with spin–orbit core potentials on heavy atoms. A light degenerate radical has its first-order lowering instead, and a free F, Cl or Br atom has its hydride's shift plus that lowering (an atom's from the DFT code's built-in PBE atom)."}, "check_against_measurements": "This reaction counts as unchecked, as the check had too few cases like it. On 25 measured binding enthalpies of neutral ligands (mostly CO on transition metals, and amines and ethers on group 13), ωB97M-V is off by a mean of 13 kJ/mol (12%), and misses the marks that were set beforehand.", "check_of_the_search": "Of 139 random reactions that were searched again, with 2.5 times the effort and other random starts, 0 of 263 species and 2 of 32 saddles came out over 4 kJ/mol lower. The largest fall in a barrier was 41 kJ/mol (13%). The reaction enthalpies moved by a mean of 0.1 kJ/mol (0.04%). That leaves out 1 whose repeat hadn't ended.", "products_less_reactants": {"enthalpy_at_298_K_kJ_per_mol": {"ωB97M-V": 74.9, "PBE0-D3(BJ)": 76.5, "r²SCAN-D4": 71.9, "ωB97M(2)": 77.2, "CCSD(T)": 73.5}, "agreement": "The 5 values agree on its sign. They span 5 kJ/mol, or 7% of ωB97M-V's.", "its_parts_kJ_per_mol": {"ωB97M-V electronic energy": 81.4, "spin–orbit shift": -0.1, "PBE0-D3(BJ) zero-point energy": -5.4, "heating to 298 K": -0.9}, "PBE0-D3(BJ)_entropy_at_298_K_J_per_mol_K": 152, "ωB97M-V_Gibbs_energy_at_1_bar_kJ_per_mol": {"298 K": 29, "500 K": -3, "700 K": -34}, "D3(BJ)_dispersion's_part_of_PBE0's_value_kJ_per_mol": 22.1}, "the_broken_bond_in_PBE0-D3(BJ)": {"ligand": "SMe2", "distances_Å": {"Hf–S": 2.782}, "bond_order": 0.37, "relaxed_force_constant_N_per_m": 59, "ligand's_intrinsic_charge_e": 0.23, "ligand's_Bader_charge_e": 0.1, "electronic_energy_to_part_the_unrelaxed_fragments_kJ_per_mol": 112, "their_relaxation_afterwards_kJ_per_mol": {"the rest": -27, "the ligand": -1}}, "ceilings_on_the_rate": {"method": "A rough ceiling, as no path was searched: the equilibrium constant, times the rate at which the two products would rejoin if every collision of hard spheres 5 Å across did so, and at most kT/h. A barrier to rejoining, a change of spin or the need to line up makes the real rate lower, perhaps by powers of ten. It's the forward rate alone, in the high-pressure limit, so a small molecule at a reactor's pressure can be far slower, and a surface far faster. The rates aren't checked against measurements, and an error of 10 kJ/mol changes one 8-fold at 300 °C. The methods share their entropies, whose error can be tenfold too, and isn't in the spread.", "200 °C": {"log10_of_the_rate_per_s": {"ωB97M-V": 9.6, "PBE0-D3(BJ)": 9.4, "r²SCAN-D4": 9.9, "ωB97M(2)": 9.3, "CCSD(T)": 9.7}, "spread_across_methods_in_powers_of_ten": 0.6, "in_ωB97M-V": {"set_by": "the products' parting", "ΔH_kJ_per_mol": 72, "log10_of_the_prefactor_of_exp(−ΔH/RT)_per_s": 17.5}}, "300 °C": {"log10_of_the_rate_per_s": {"ωB97M-V": 11.0, "PBE0-D3(BJ)": 10.8, "r²SCAN-D4": 11.3, "ωB97M(2)": 10.8, "CCSD(T)": 11.1}, "spread_across_methods_in_powers_of_ten": 0.5, "in_ωB97M-V": {"set_by": "the products' parting", "ΔH_kJ_per_mol": 71, "log10_of_the_prefactor_of_exp(−ΔH/RT)_per_s": 17.4}}, "400 °C": {"log10_of_the_rate_per_s": {"ωB97M-V": 12.0, "PBE0-D3(BJ)": 11.9, "r²SCAN-D4": 12.2, "ωB97M(2)": 11.8, "CCSD(T)": 12.1}, "spread_across_methods_in_powers_of_ten": 0.4, "in_ωB97M-V": {"set_by": "the products' parting", "ΔH_kJ_per_mol": 69, "log10_of_the_prefactor_of_exp(−ΔH/RT)_per_s": 17.3}}}, "species": [{"species": "HfCl4(SMe2)", "name": "tetrachloro(dimethyl sulfide)hafnium", "formula": "C2H6Cl4HfS", "spin": "singlet", "starts_relaxed": {"by the learned potential": 40, "by DFT, until clearly higher": 1}, "in_PBE0-D3(BJ)": {"bonds_to_the_centre": [{"ligand": "Cl", "count": 4, "distances_Å": {"Hf–Cl": 2.329}, "bond_order": 1.01, "relaxed_force_constant_N_per_m": 234, "ligand's_intrinsic_charge_e": -0.33}, {"ligand": "SMe2", "count": 1, "distances_Å": {"Hf–S": 2.782}, "bond_order": 0.37, "relaxed_force_constant_N_per_m": 59, "ligand's_intrinsic_charge_e": 0.23}], "angles_degrees": {"Cl–Hf–Cl": [99, 116, 120], "Cl–Hf–S": [80, 84, 177]}, "centre's_charge_e": {"intrinsic": 1.17, "Bader": 2.44}, "dipole_moment_D": 5.47, "highest_filled_level_eV": -8.01, "orbital_gap_eV": 6.2, "zero_point_energy_kJ_per_mol": 216.7, "entropy_at_298_K_J_per_mol_K": 499, "strongest_harmonic_infrared_bands_[cm⁻¹,km/mol]": [[352, 36], [369, 236], [1058, 16], [1465, 22], [3065, 21]], "atoms_Å": "Hf 0.000 0.000 0.000; Cl 0.926 -1.885 1.007; Cl 1.780 0.573 -1.405; Cl -1.934 -0.974 -0.885; Cl -0.289 1.329 1.903; C -2.643 2.550 -0.509; S -1.095 2.178 -1.340; C -0.115 3.603 -0.862; H -3.078 3.448 -0.945; H -2.477 2.680 0.560; H -3.305 1.703 -0.678; H -0.068 3.684 0.223; H -0.550 4.501 -1.298; H 0.885 3.449 -1.264"}}, {"species": "HfCl4", "name": "hafnium tetrachloride", "formula": "Cl4Hf", "spin": "singlet", "starts_relaxed": {"by the learned potential": 16, "by DFT, until clearly higher": 3}, "in_PBE0-D3(BJ)": {"bonds_to_the_centre": [{"ligand": "Cl", "count": 4, "distances_Å": {"Hf–Cl": 2.302}, "bond_order": 1.08, "relaxed_force_constant_N_per_m": 263, "ligand's_intrinsic_charge_e": -0.31}], "angles_degrees": {"Cl–Hf–Cl": [109, 110]}, "centre's_charge_e": {"intrinsic": 1.23, "Bader": 2.42}, "dipole_moment_D": 0.0, "highest_filled_level_eV": -9.7, "orbital_gap_eV": 7.6, "zero_point_energy_kJ_per_mol": 12.5, "entropy_at_298_K_J_per_mol_K": 368, "strongest_harmonic_infrared_bands_[cm⁻¹,km/mol]": [[103, 8], [397, 250]], "atoms_Å": "Hf 0.000 0.000 0.000; Cl 0.549 -2.233 0.125; Cl 0.094 0.694 -2.193; Cl 1.488 1.227 1.257; Cl -2.131 0.312 0.813"}}, {"species": "Me2S", "name": "dimethyl sulfide", "formula": "C2H6S", "smiles": "CSC", "spin": "singlet"}], "run_times": ["search over shapes, conformers and spins, with the learned potential OrbMol-v2, 3 runs (5 to 14 atoms): 14 to 112 s each on 4 vCPUs (AMD EPYC).", "PBE0-D3(BJ) relaxations and vibrations, in the DFT code (14 atoms): 418 s on 8 vCPUs (AMD EPYC).", "single points in four functionals, with PBE0's charges and bond orders, in the DFT code (14 atoms): 125 s on 8 vCPUs (AMD EPYC).", "PBE0-D3(BJ) relaxations and vibrations, in the DFT code, 2 runs (5 to 9 atoms): 12 to 268 s each on 4 vCPUs (AMD EPYC).", "single points in four functionals, with PBE0's charges and bond orders, in the DFT code, 2 runs (5 to 9 atoms): 29 to 47 s each on 4 vCPUs (AMD EPYC).", "PBE0 single points without and with spin–orbit coupling, in the DFT code (14 atoms): 24 s on 8 vCPUs (AMD EPYC).", "CCSD(T) in a triple-zeta basis, and MP2 in a quadruple-zeta one, in the DFT code (14 atoms): 311 s on 32 vCPUs (AMD EPYC).", "PBE0 single points without and with spin–orbit coupling, in the DFT code, 2 runs (5 to 9 atoms): 4 to 9 s each on 4 vCPUs (AMD EPYC).", "CCSD(T) in a triple-zeta basis, and MP2 in a quadruple-zeta one, in the DFT code (5 atoms): 23 s on 16 vCPUs (AMD EPYC).", "CCSD(T) in a triple-zeta basis, and MP2 in a quadruple-zeta one, in the DFT code (9 atoms): 10 s on 8 vCPUs (AMD EPYC).", "PBE0-D3(BJ) single points of the two unrelaxed fragments, in the DFT code (5 atoms): 19 s on 4 vCPUs (AMD EPYC)."]}